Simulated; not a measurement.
{"what": "Modifying a surface, as before an etch: N replaced by 3 F, on bare tetragonal W₂N(001), of the β-Mo₂N type", "coverage": "4 exchanges in the cell, which is 2.7 per nm², or 1/2 for each (1×1) cell of the unreconstructed face", "series": "The coverage changes, through 1, 4, 8 and 12 in the cell.", "method": "Plane-wave PAW DFT in our DFT code, with a smooth cutoff centred on 570 eV, a Γ-centred 3×3 mesh, a dipole correction, and Gaussian smearing of 0.2 eV, extrapolated to zero. Slabs and gases were relaxed in r²SCAN+rVV10. RPBE and rev-vdW-DF2 are single points on the r²SCAN+rVV10 structures and lattice, and of those only rev-vdW-DF2 has dispersion. The cell keeps the untreated lattice, so a modified layer can be strained. Energies have no zero-point, thermal or spin–orbit terms, and none is a barrier. Each slab's energy had a search for lower electronic states, spin-polarised ones included. Each gas is the lowest of a few shapes, in each functional's own lowest spin, which needn't be the measured ground state.", "starting_surface": "W₆₄N₃₂, over 146.5 Å². The slab was cut from the bulk crystal, with 4 atomic layers. The lowest 2 are held at the bulk's places. The best arrangements from annealing with the learned potential PET-MAD-S were at most 0.01 eV lower in DFT. This ordered crystal is a model of the cubic phase, whose N atoms are disordered.", "search": "Basin hopping with short anneals, on the learned potentials PET-MAD-XS and PET-MAD-S (1.6), which have no spin, tried 18,837 structures, with the added atoms on the surface, in its bonds and beneath it. The surface's own atoms could move, but none was added or lost beyond the exchange, which fixes only the net composition. A structure didn't count if a molecule had come off, if two like added atoms had bonded, if one lay among the held atoms, or if it stood over 6 Å above the starting top. DFT calculated 8 of them and relaxed 7, with PET-MAD-S choosing the optimiser's steps. 8 others went uncalculated, for want of time. The lowest in this cell needn't be the real surface's form, nor one that it can reach.", "known_errors": "This surface's values haven't been checked against measurements. On elemental metals, r²SCAN+rVV10 overbound 14 measured adatoms by a mean 12% of their bonds (0.41 eV), and RPBE erred by 5%. Against nine measured enthalpies of reactions among main-group gases, the bare electronic energies were off by a mean 2% (0.16 eV) in r²SCAN+rVV10, 8% in RPBE, 5% in rev-vdW-DF2 and 2% in HSE06. Against four of tungsten's fluorides, which also lack spin–orbit coupling, r²SCAN+rVV10 overbound by a mean 7% (0.9 eV). Removal energies haven't been checked against measurements, and aren't etch rates. They can jump by several eV between coverages, with how well the hole heals. Of about 1,600 whose remaining atoms another calculation also reached, a fifth were over 10% lower with the rest in its lowest known form. RPBE's removal energies can be far below the others'. In one test each on Si, TiN and HfO₂, relaxing the slabs in RPBE at its own volume raised them by 1, 5 and 19% (up to 0.65 eV), which closed under a fifth of that difference. A second search, twice as hard and from another seed, ended over 0.05 eV a cell above or below the first in 3 of 78 plain overlayers, and in 33 of 76 rebuilt layers. Those 33 differed by a median 3% of the mean reaction energy (0.04 eV), and four by over 10%. On the same structures and one k-point, VASP differed from our DFT code by a mean 0.7% in both 173 reaction energies (0.01 eV) and 100 removal energies (0.03 eV).", "doubts": ["Some of these results are doubtful; see the notes after them."], "lowest_structure_in_r²SCAN+rVV10": "The added atoms lie on the surface, and break none of its back bonds.", "reaction_energies_eV (negative is downhill)": [{"reaction": "N(surface) + 3 HF(g) → 3 F(surface) + NH₃(g)", "mean_from_the_starting_surface": {"r²SCAN+rVV10": -5.51, "RPBE": -4.52, "rev-vdW-DF2": -4.66}, "methods_on_its_sign": "they agree"}, {"reaction": "N(surface) + 3/2 F₂(g) → 3 F(surface) + 1/2 N₂(g)", "mean_from_the_starting_surface": {"r²SCAN+rVV10": -12.95, "RPBE": -11.81, "rev-vdW-DF2": -11.95}, "methods_on_its_sign": "they agree"}], "taking_off_an_atom": {"about": "The energy to take one atom of the surface into the gas, alone or with ligands from within 5 Å. PET-MAD-S ranked up to 12 unlike atoms that have enough within that reach, mostly with only their own and the nearest others, and DFT relaxed what the easiest of those left behind. That had no further search, so each value is an upper bound on its reaction's energy in this cell. A lone atom was taken from a modified site. Bonds and moves are net changes, since a like atom can drop into the hole. Only these products were tried.", "from_this_surface": [{"leaves_as": "WF(g)", "its_unpaired_electrons_in_r²SCAN+rVV10": 5, "energy_eV": {"RPBE": 6.39, "rev-vdW-DF2": 8.0}, "methods_on_the_sign": "they agree", "bonds_cut": {"W–N": 3}, "its_ligands": "It had 1 of its 1 ligand already.", "atoms_tried": 4, "largest_move_of_the_rest_Å": 0.2, "doubts": ["Some of these results are doubtful; see the notes after them."], "notes_on_the_results": {"doubts": ["It's magnetic in r²SCAN+rVV10 (5.9 μB over all atoms) but hardly or not at all in RPBE, so that may be r²SCAN's known excess of magnetism."]}}, {"leaves_as": "WF₆(g)", "its_unpaired_electrons_in_r²SCAN+rVV10": 0, "energy_eV": {"RPBE": 5.19, "rev-vdW-DF2": 6.87}, "methods_on_the_sign": "they agree", "bonds_cut": {"W–W": 2, "W–N": 2, "W–F": 5}, "net_bonds_gained_by_the_rest": {"W–N": -1}, "its_ligands": "It had 1 of its 6 ligands, and took 5 from other atoms.", "atoms_tried": 2, "largest_move_of_the_rest_Å": 0.34, "doubts": ["Some of these results are doubtful; see the notes after them."], "notes_on_the_results": {"doubts": ["It's magnetic in r²SCAN+rVV10 (5.8 μB over all atoms) but hardly or not at all in RPBE, so that may be r²SCAN's known excess of magnetism."]}}, {"leaves_as": "NF₃(g)", "its_unpaired_electrons_in_r²SCAN+rVV10": 0, "energy_eV": {"RPBE": 13.19, "rev-vdW-DF2": 14.42}, "methods_on_the_sign": "they agree", "bonds_cut": {"W–N": 5, "W–F": 3}, "its_ligands": "It had none of its 3 ligands, and took 3 from other atoms.", "atoms_tried": 1, "largest_move_of_the_rest_Å": 0.3, "doubts": ["Some of these results are doubtful; see the notes after them."], "notes_on_the_results": {"doubts": ["It's magnetic in r²SCAN+rVV10 (5.7 μB over all atoms) but hardly or not at all in RPBE, so that may be r²SCAN's known excess of magnetism."]}}], "from_the_starting_surface": [{"leaves_as": "W(g)", "its_unpaired_electrons_in_r²SCAN+rVV10": 6, "energy_eV": {"r²SCAN+rVV10": 8.07, "RPBE": 7.47, "rev-vdW-DF2": 8.79}, "methods_on_the_sign": "they agree", "bonds_cut": {"W–N": 3}, "atoms_tried": 3, "largest_move_of_the_rest_Å": 0.22, "doubts": ["Some of these results are doubtful; see the notes after them."], "notes_on_the_results": {"doubts": ["It's magnetic in r²SCAN+rVV10 (3.2 μB over all atoms) but hardly or not at all in RPBE, so that may be r²SCAN's known excess of magnetism."]}}]}, "the_modified_layer": {"about": "All in r²SCAN+rVV10, as means over each group. For the surface's own atoms, two numbers are the values before and after the modification. Bonds are judged by distance. A back bond joins two of the starting surface's atoms, other than H and terminal groups, and counts as broken once it's 25% longer or another atom has gone into it. ICOHP (more negative for a stronger covalent bond, and not a bond energy) and the bond order ICOBI come from our DFT code's own, still provisional projection, and compare only between bonds of the same elements. Bader's charges are left out where their basins are in doubt. Löwdin's depend on the projection, and show only trends.", "added_atoms": [{"atoms": "12 F, bonded to 1 W", "height_over_those_Å": 1.87, "Bader_charge_e": -0.62, "Löwdin_charge_e": -0.4, "F–W": {"length_Å": 1.872, "range_Å": [1.83, 1.89], "ICOHP_eV": -6.35, "ICOBI": 0.72}}], "lowest_and_highest_added_atom_over_the_starting_top_Å": [1.43, 1.59], "mean_distance_to_the_nearest_like_added_atom_Å": {"F": 3.03}, "the_surface's_atoms": [{"atoms": "12 W, bonded to 1 F of the added atoms", "rise_Å": -0.05, "Bader_charge_e": [0.77, 1.34], "change_of_Löwdin_charge_e": 0.37, "back_bonds_an_atom": {"before": 3.7, "kept": 3.7}, "kept_back_bonds": {"to": "N, W", "length_Å": [2.343, 2.345], "ICOHP_eV": [-3.56, -3.55], "ICOBI": [0.599, 0.561]}}], "broken_back_bonds_in_the_cell": 0, "the_cell's_net_and_summed_absolute_moments_μB": {"before": [0.0, 3.0], "after": [-0.0, 6.7], "note": "6.3 of that last sum lies on the held atoms at the slab's back, and not in the modified layer."}}, "levels_eV": {"work_function_before_and_after": {"r²SCAN+rVV10": [3.89, 6.6], "RPBE": [3.71, 6.27], "rev-vdW-DF2": [4.19, 6.65]}, "its_change": {"RPBE": 2.56, "rev-vdW-DF2": 2.45}}, "other_structures": {"others_that_r²SCAN+rVV10_relaxed_to_within_0.01_to_0.2_eV_a_cell": 3, "some_with_other_sites_or_bonds (which needn't be the next lowest)": [{"r²SCAN+rVV10_energy_above_this_one_eV_a_cell": 1.59, "added_atoms": "12 F bonded to 1 W. Broken bonds of the surface's own: 3."}]}, "structure": {"about": "Relaxed in r²SCAN+rVV10, in Cartesian Å, and without its 48 deepest atoms.", "cell": [[12.103, 0.0, 0.0], [0.0, 12.103, 0.0], [0.0, 0.0, 26.0]], "added": ["F 4.54 4.54 9.94", "F 10.59 10.59 9.94", "F 10.59 4.54 9.94", "F 4.54 10.59 9.94", "F 1.51 4.53 9.78", "F 7.56 10.58 9.78", "F 10.59 7.57 9.78", "F 4.54 7.57 9.78", "F 7.56 4.53 9.78", "F 4.54 1.51 9.78", "F 1.51 10.58 9.78", "F 10.59 1.51 9.78"], "others": ["W 4.54 4.54 8.12", "W 10.59 10.59 8.12", "W 10.59 4.54 8.12", "W 4.54 10.59 8.12", "N 0.02 6.07 8.07", "N 6.07 6.07 8.07", "N 0.02 0.02 8.07", "N 6.07 0.02 8.07", "N 3.01 3.01 8.07", "N 9.06 9.06 8.07", "N 9.06 3.01 8.07", "N 3.01 9.06 8.07", "W 1.51 4.54 7.89", "W 10.59 7.57 7.89", "W 4.54 7.57 7.89", "W 7.57 10.59 7.89", "W 4.54 1.51 7.89", "W 7.57 4.54 7.89", "W 1.51 10.59 7.89", "W 10.59 1.51 7.89", "W 7.56 7.56 7.84", "W 1.51 7.56 7.84", "W 1.51 1.51 7.84", "W 7.56 1.51 7.84", "W 6.11 2.97 6.25", "W 0.06 2.97 6.25", "W 6.11 9.02 6.25", "W 0.06 9.02 6.25", "W 9.02 0.06 6.24", "W 2.97 0.06 6.24", "W 2.97 6.11 6.24", "W 9.02 6.11 6.24", "N 4.54 4.54 6.03", "N 10.59 10.59 6.03", "N 4.54 10.59 6.03", "N 10.59 4.54 6.03", "W 6.05 6.05 5.95", "W 12.10 6.05 5.95", "W 3.03 9.08 5.95", "W 9.08 9.08 5.95", "W 3.03 3.03 5.95", "W 6.05 12.10 5.95", "W 12.10 12.10 5.95", "W 9.08 3.03 5.95"]}, "notes_on_the_results": {"doubts": ["It's magnetic in r²SCAN+rVV10 (6.7 μB over all atoms) but hardly or not at all in RPBE, so that may be r²SCAN's known excess of magnetism.", "Of the starting surface: It's magnetic in r²SCAN+rVV10 (3.0 μB over all atoms) but hardly or not at all in RPBE, so that may be r²SCAN's known excess of magnetism."]}, "run_times": ["r²SCAN+rVV10 relaxation of the starting surface in our DFT code, with other functionals' single points (96 atoms): 5,191 s on 16 vCPUs (AMD EPYC).", "r²SCAN+rVV10 relaxations of a gas in our DFT code, with other functionals' single points, 8 runs (1 to 7 atoms): 56 to 1,881 s each on 8 vCPUs (AMD EPYC).", "r²SCAN+rVV10 relaxations with the treatment undone, in our DFT code (96 atoms): 10,903 s on 60 vCPUs (AMD EPYC).", "r²SCAN+rVV10 relaxations of the surfaces that products leave behind, in our DFT code, with other functionals' single points (95 atoms): 3,436 s on 32 vCPUs (AMD EPYC).", "basin hopping on the learned potentials PET-MAD-XS and PET-MAD-S (1.6), 2 runs (104 atoms): 1,990 to 2,072 s each on 16 vCPUs (AMD EPYC).", "r²SCAN+rVV10 relaxations of a coverage's candidates in our DFT code, with other functionals' single points (104 atoms): 28,209 s on 32 vCPUs (Intel Xeon).", "r²SCAN+rVV10 relaxations of a coverage's candidates in our DFT code, with other functionals' single points (104 atoms): 9,380 s on 60 vCPUs (AMD EPYC).", "r²SCAN+rVV10 relaxations of the surfaces that products leave behind, in our DFT code, with other functionals' single points (97 atoms): 20,321 s on 60 vCPUs (Intel Xeon).", "a look for atoms to remove, on the learned potential PET-MAD-S (1.6): 52 s on 32 vCPUs (AMD EPYC 9755)."]}